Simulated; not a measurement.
{"reaction": "Si3H8 + H2O → SiH(SiH3)2(OH) + H2", "what": "Exchange of H in trisilane with H2O, in the gas", "ligands": {"SiH3": "silyl", "OH": "hydroxo"}, "about": "Each species is calculated as one uncharged molecule in vacuum, in its lowest form found, whatever its form in a real solid, liquid or vapour. Molecules are chosen to fill series, and some have never been made.", "series": ["Exchange of H in SiH2Z2 with H2O, in the gas", "Exchange of H in SiH2(SiH3)2 with a co-reactant, in the gas"], "method": {"program": "The DFT code, in Gaussian basis sets, with all electrons and scalar relativity (X2C).", "structures": "Shapes, conformers and spins were searched with the learned potential OrbMol-v2. The lowest few of each spin were then relaxed in PBE0-D3(BJ), which also gave the harmonic vibrations. That used x2c-TZVPPall on C and H, and the energies' basis on other atoms.", "energies": "Single points on those structures, each with a search for lower electronic states, in x2c-TZVPPall (quadruple zeta from K on) with added diffuse functions, and with no counterpoise correction. Open shells are unrestricted, and so is a singlet where that lowers it. Each species has the spin that is lowest in ωB97M-V, which is the main method. ωB97M(2) is a double hybrid.", "CCSD(T)": "On restricted Hartree–Fock orbitals, in x2c-TZVPPall, plus MP2's change on going to x2c-QZVPPall with added diffuse functions. Hf to Hg instead have cc-pwCVTZ-PP and cc-pwCVQZ-PP, with core potentials. The valence is correlated, with any shells just under it, and the rest is frozen. It isn't extrapolated to a complete basis.", "thermal_terms": "An ideal gas at 1 bar, of rigid rotors with PBE0-D3(BJ)'s unscaled harmonic vibrations. The entropy of modes under about 100 cm⁻¹ is damped by Grimme's formula. Only one conformer counts, so entropies and free energies of floppy molecules are rough. All the methods share these terms, and the spin–orbit shift.", "charges_and_bond_orders": "Intrinsic charges and spin populations come from the DFT code's own form of intrinsic atomic orbitals, and bond orders are Wiberg–Mayer indices in similar orbitals.", "spin_orbit_coupling": "Only degenerate radicals' first-order lowering is counted, from their PBE0 orbitals, or for a free atom from the DFT code's built-in PBE atom."}, "check_against_measurements": "On 30 measured exchange enthalpies (nearly all the mean, per ligand, of replacing all of a centre's halides, methyls or hydrides with HF or water), ωB97M-V is off by a mean of 5 kJ/mol (11%), and passes the marks that were set beforehand. Its changes between like molecules are 19% off, and 58 of the 58 clear ones have the right sign. The other methods' mean errors are PBE0-D3(BJ) 15% on 32, r²SCAN-D4 10% on 32, ωB97M(2) 9.7%, CCSD(T) 7.6%. Cases that the two ωB97M functionals were probably fitted to don't count for those.", "check_of_the_search": "Of 139 random reactions that were searched again, with 2.5 times the effort and other random starts, 0 of 263 species and 2 of 32 saddles came out over 4 kJ/mol lower. The largest fall in a barrier was 41 kJ/mol (13%). The reaction enthalpies moved by a mean of 0.1 kJ/mol (0.04%). That leaves out 1 whose repeat hadn't ended.", "products_less_reactants": {"enthalpy_at_298_K_kJ_per_mol": {"ωB97M-V": -55.8, "PBE0-D3(BJ)": -48.4, "r²SCAN-D4": -59.3, "ωB97M(2)": -54.8, "CCSD(T)": -55.8}, "agreement": "The 5 values agree on its sign. They span 11 kJ/mol, or 19% of ωB97M-V's.", "its_parts_kJ_per_mol": {"ωB97M-V electronic energy": -44.4, "spin–orbit shift": 0.0, "PBE0-D3(BJ) zero-point energy": -13.9, "heating to 298 K": 2.6}, "PBE0-D3(BJ)_entropy_at_298_K_J_per_mol_K": -15, "ωB97M-V_Gibbs_energy_at_1_bar_kJ_per_mol": {"298 K": -51, "500 K": -49, "700 K": -47}, "D3(BJ)_dispersion's_part_of_PBE0's_value_kJ_per_mol": -2.4}, "barrier": {"path": "One step, in the reactant's spin, in which one molecule of the co-reactant binds to the centre, and passes a hydrogen to the leaving ligand's donor atom. No other mechanism was searched, and one may be faster. Any complex of the two reactants isn't calculated here. Where a Lewis acid meets a base such as NH3 or H2O, the barrier from their complex can be higher by 100 kJ/mol or more.", "search": "It's the lowest found in 16 tries with the learned potential OrbMol-v2, refined in PBE0-D3(BJ). Only the potential's own saddle, which lies close by, was followed downhill to both sides.", "check_against_measurements": "This kind of step is unchecked, as the check had no such case. A check on 9 measured activation energies (of β-hydride elimination from alkyls of B, Al and Ga, and of the decay of SiH4, Si2H6 and GeH4) missed its marks, as only 5 gave a saddle in PBE0. With ωB97M-V added for such saddles, 9 of the same cases give one, and ωB97M-V is off by a mean of 10 kJ/mol (6.3%), and most on Si2H6, whose saddle lies under its products. Its changes between like molecules are 83% off, and too few are clear for a verdict.", "from_the_separate_reactants_to_the_saddle_without_tunnelling": {"enthalpy_at_298_K_kJ_per_mol": {"ωB97M-V": 147.0, "PBE0-D3(BJ)": 137.8, "r²SCAN-D4": 132.7, "ωB97M(2)": 154.8, "CCSD(T)": 158.5}, "agreement": "The 5 values agree on its sign. They span 26 kJ/mol, or 18% of ωB97M-V's.", "its_parts_kJ_per_mol": {"ωB97M-V electronic energy": 156.2, "spin–orbit shift": 0.0, "PBE0-D3(BJ) zero-point energy": -3.7, "heating to 298 K": -5.5}, "PBE0-D3(BJ)_entropy_at_298_K_J_per_mol_K": -142, "ωB97M-V_Gibbs_energy_at_1_bar_kJ_per_mol": {"298 K": 189, "500 K": 219, "700 K": 248}, "D3(BJ)_dispersion's_part_of_PBE0's_value_kJ_per_mol": -7.8}, "saddle_in_PBE0-D3(BJ)": {"imaginary_wavenumber_cm⁻¹": 1172, "breaking": [{"bond": "O–H", "length_Å": 1.115, "order": 0.49}, {"bond": "Si–H", "length_Å": 1.815, "order": 0.39}], "forming": [{"bond": "H–H", "length_Å": 1.163, "order": 0.28}, {"bond": "Si–O", "length_Å": 1.871, "order": 0.46}], "moving_hydrogen's_intrinsic_charge_e": 0.33, "centre's_intrinsic_charge_e": 0.43, "atoms_Å": "Si 0.000 0.000 0.000; H -1.082 0.588 0.879; H 1.108 -1.270 -0.675; Si 1.875 1.343 0.325; H 1.496 2.766 0.544; H 2.629 0.873 1.520; H 2.762 1.246 -0.864; Si -0.875 0.072 -2.159; H -1.689 -1.157 -2.386; H 0.227 0.088 -3.156; H -1.762 1.248 -2.382; O -0.113 -1.579 0.998; H 0.565 -1.868 0.161; H -0.976 -2.005 1.056"}}, "rates": {"method": "Transition-state theory for this one path, with no tunnelling or recrossing, for a free precursor molecule in 100 Pa of the co-reactant. It's capped where the step or its reverse would outrun the collisions of hard spheres 5 Å across. Where the two bind by over about 90 kJ/mol, most of the precursor can be held as their complex, and reacts more slowly than this. It's the forward rate alone, in the high-pressure limit, so a small molecule at a reactor's pressure can be far slower, and a surface far faster. The rates aren't checked against measurements, and an error of 10 kJ/mol changes one 8-fold at 300 °C. The methods share their entropies, whose error can be tenfold too, and isn't in the spread.", "200 °C": {"log10_of_the_rate_per_s": {"ωB97M-V": -13.7, "PBE0-D3(BJ)": -12.7, "r²SCAN-D4": -12.1, "ωB97M(2)": -14.6, "CCSD(T)": -15.0}, "spread_across_methods_in_powers_of_ten": 2.9, "in_ωB97M-V": {"set_by": "the saddle", "ΔH_kJ_per_mol": 147, "log10_of_the_prefactor_of_exp(−ΔH/RT)_per_s": 2.5}}, "300 °C": {"log10_of_the_rate_per_s": {"ωB97M-V": -10.8, "PBE0-D3(BJ)": -10.0, "r²SCAN-D4": -9.5, "ωB97M(2)": -11.5, "CCSD(T)": -11.9}, "spread_across_methods_in_powers_of_ten": 2.4, "in_ωB97M-V": {"set_by": "the saddle", "ΔH_kJ_per_mol": 147, "log10_of_the_prefactor_of_exp(−ΔH/RT)_per_s": 2.6}}, "400 °C": {"log10_of_the_rate_per_s": {"ωB97M-V": -8.8, "PBE0-D3(BJ)": -8.1, "r²SCAN-D4": -7.7, "ωB97M(2)": -9.4, "CCSD(T)": -9.7}, "spread_across_methods_in_powers_of_ten": 2.0, "in_ωB97M-V": {"set_by": "the saddle", "ΔH_kJ_per_mol": 148, "log10_of_the_prefactor_of_exp(−ΔH/RT)_per_s": 2.7}}}, "species": [{"species": "Si3H8", "name": "trisilane", "formula": "H8Si3", "spin": "singlet", "starts_relaxed": {"by the learned potential": 16, "by DFT, until clearly higher": 1}, "in_PBE0-D3(BJ)": {"bonds_to_the_centre": [{"ligand": "H", "count": 2, "distances_Å": {"Si–H": 1.489}, "bond_order": 0.97, "relaxed_force_constant_N_per_m": 275, "ligand's_intrinsic_charge_e": -0.09}, {"ligand": "SiH3", "count": 2, "distances_Å": {"Si–Si": 2.338}, "bond_order": 1.0, "relaxed_force_constant_N_per_m": 167, "ligand's_intrinsic_charge_e": 0.01}], "angles_degrees": {"H–Si–H": [108], "H–Si–Si": [110], "Si–Si–Si": [110]}, "centre's_charge_e": {"intrinsic": 0.15}, "dipole_moment_D": 0.09, "highest_filled_level_eV": -8.02, "orbital_gap_eV": 7.62, "zero_point_energy_kJ_per_mol": 173.0, "entropy_at_298_K_J_per_mol_K": 343, "strongest_harmonic_infrared_bands_[cm⁻¹,km/mol]": [[705, 263], [865, 288], [878, 174], [941, 164], [2220, 412]], "atoms_Å": "Si 0.000 0.000 0.000; H -1.119 0.179 0.966; H 0.279 -1.458 -0.119; Si 1.903 1.103 0.793; H 1.623 2.557 0.923; H 2.318 0.576 2.120; H 3.026 0.922 -0.165; Si -0.622 0.854 -2.085; H -1.834 0.170 -2.609; H 0.488 0.667 -3.057; H -0.907 2.308 -1.968"}}, {"species": "H2O", "name": "water", "formula": "H2O", "smiles": "O", "spin": "singlet"}, {"species": "SiH(SiH3)2(OH)", "name": "hydroxybis(silyl)silane", "formula": "H8OSi3", "spin": "singlet", "starts_relaxed": {"by the learned potential": 24, "by DFT, until clearly higher": 2}, "in_PBE0-D3(BJ)": {"bonds_to_the_centre": [{"ligand": "H", "count": 1, "distances_Å": {"Si–H": 1.495}, "bond_order": 0.91, "relaxed_force_constant_N_per_m": 265, "ligand's_intrinsic_charge_e": -0.14}, {"ligand": "SiH3", "count": 2, "distances_Å": {"Si–Si": 2.348}, "bond_order": 0.95, "relaxed_force_constant_N_per_m": 161, "ligand's_intrinsic_charge_e": -0.05}, {"ligand": "OH", "count": 1, "distances_Å": {"Si–O": 1.661}, "bond_order": 0.8, "relaxed_force_constant_N_per_m": 427, "ligand's_intrinsic_charge_e": -0.45}], "angles_degrees": {"H–Si–O": [111], "H–Si–Si": [107, 109], "O–Si–Si": [107, 112], "Si–Si–Si": [111]}, "centre's_charge_e": {"intrinsic": 0.64}, "dipole_moment_D": 1.14, "highest_filled_level_eV": -7.64, "orbital_gap_eV": 6.7, "zero_point_energy_kJ_per_mol": 189.4, "entropy_at_298_K_J_per_mol_K": 386, "strongest_harmonic_infrared_bands_[cm⁻¹,km/mol]": [[715, 190], [787, 216], [819, 165], [859, 256], [2219, 268]], "atoms_Å": "Si 0.000 0.000 0.000; H -0.145 0.921 1.169; Si 2.299 -0.242 -0.409; H 2.927 1.100 -0.548; H 2.962 -0.958 0.717; H 2.543 -1.014 -1.657; Si -1.075 0.942 -1.850; H -2.526 1.145 -1.596; H -0.909 0.075 -3.046; H -0.447 2.262 -2.130; O -0.741 -1.456 0.301; H -0.401 -1.984 1.022"}}, {"species": "H2", "name": "hydrogen", "formula": "H2", "smiles": "[H][H]", "spin": "singlet"}], "run_times": ["search over shapes, conformers and spins, with the learned potential OrbMol-v2, 4 runs (2 to 12 atoms): 10 to 26 s each on 4 vCPUs (AMD EPYC).", "PBE0-D3(BJ) relaxations and vibrations, in the DFT code, 4 runs (2 to 12 atoms): 3 to 67 s each on 4 vCPUs (AMD EPYC).", "single points in four functionals, with PBE0's charges and bond orders, in the DFT code, 5 runs (2 to 14 atoms): 10 to 87 s each on 4 vCPUs (AMD EPYC).", "CCSD(T) in a triple-zeta basis, and MP2 in a quadruple-zeta one, in the DFT code (11 atoms): 22 s on 8 vCPUs (AMD EPYC).", "CCSD(T) in a triple-zeta basis, and MP2 in a quadruple-zeta one, in the DFT code, 2 runs (2 to 3 atoms): 3 s each on 4 vCPUs (AMD EPYC).", "CCSD(T) in a triple-zeta basis, and MP2 in a quadruple-zeta one, in the DFT code, 2 runs (12 to 14 atoms): 20 to 32 s each on 16 vCPUs (AMD EPYC).", "search for the saddle point, with the learned potential OrbMol-v2 (14 atoms): 148 s on 4 vCPUs (AMD EPYC).", "PBE0-D3(BJ) saddle search and vibrations, in the DFT code (14 atoms): 96 s on 4 vCPUs (AMD EPYC)."]}